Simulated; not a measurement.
{"material": "ZrO2 with Sn on 6.25% of the cation sites, as a (111) film at -2% biaxial strain", "wanted": "its permittivity, stiffness and piezoelectric constants", "series": ["ZrO2 with 2 X on cation sites, in a cell of 32 formula units, as a (111) film at -2% strain: the element X changes", "Fluorite oxides with 2 Sn on cation sites, in a cell of 32 formula units, as a (111) film at -2% strain: the host changes", "ZrO2 with 2 Sn on cation sites, in a cell of 32 formula units, as a (111) film: the strain changes"], "method": "Plane-wave PAW DFT in our DFT code, at 0 K, in a neutral periodic cell of 32 formula units, Zr30Sn2O64, with a smooth cutoff centred at 570 eV (510 in HSE06). Structures were searched with the learned potential PET-MAD, and relaxed on the forces of r²SCAN+rVV10. The cations are in one fixed quasi-random arrangement. The search for the tetragonal phase leans against forms in which Hf and Zr lose their eighth bond, so such a form can lie lower. The film is a bulk cell with no surfaces, whose plane is held at this strain from the same composition's stress-free polar phase (positive is tensile). It can stretch and shear out of that plane. The other phases are clamped to that plane, each in the lowest of the orientations that fit it best. One that wasn't found may last in an orientation that fits less well. Values in r²SCAN, PBEsol and LDA are each relaxed again in that functional, on its own lattice. Gaps are between the last filled and the first empty level on four k-points that include Γ, after a search for lower electronic states, and HSE06's are on the r²SCAN+rVV10 structures. Optical permittivities and Born charges are by perturbation theory, on k-points that our DFT code refines. The ions' harmonic response, the stiffness and the Berry phases are by finite differences on the k-point (¼, ¼, ¼).", "definitions": "Permittivities are relative and at fixed strain, stiffnesses are at fixed field, and piezoelectric constants are the proper ones. All are those of one domain, with no part from moving walls, hopping defects or a change of phase. Axes 1, 2 and 3 are x, y and z, which lie along or near each cell's a, b and c. In the polar phase a is the long axis, and c points along the polarisation as counted from the fluorite structure. The tetragonal phase has a cell like the fluorite's, and its fourfold axis is that of its largest shift, which is usually a. d33f is along the normal of the film, with the plane across it clamped. A mean is a third of the trace. Stiffnesses are the slopes of the stress in the strained state, and C13 is that of σ3. The effective polar frequency is that at which one vibration with all the Born charges' strength would give the ions' part of the permittivity. The shifts are means along axis 3, for a field or a strain along it, and linearity is tested only there. Coordinations are Hoppe's effective ones.", "known_errors": ["Mean errors of r²SCAN+rVV10 against measurements at room temperature, with marks that were set beforehand: monoclinic and polar fluorites' static permittivity, 17% on 4 values (mark 25%); bulk yttria-stabilised zirconia's static permittivity, 21% on 4 values (mark 20%) and 44% on 1 change with doping, which misses; doped tetragonal and cubic films' static permittivity, 41% on 6 values (mark 25%), which misses; yttria-stabilised zirconia's optical permittivity, 9% on 1 value (mark 10%).", "For HfO2 and its alloys alone, the sizes were off by these amounts: static permittivity −31 to +145% (8 values).", "For ZrO2 and its alloys alone, the sizes were off by these amounts: static permittivity −11 to +27% (6 values); optical permittivity +9% (1 value).", "Laboratories differ by up to about half on these permittivities. Stiffnesses, piezoelectric constants, strained films and uncompensated vacancies weren't checked against measurements.", "Against denser k-meshes, in one or two doped cells, the semilocal permittivities, stiffnesses and e33 moved by 0.2% at most, and the shears' e by under 2%, but the one k-point splits tetragonal HfO2's two equal principal values by up to 6%.", "In 16 polar cells VASP, along our DFT code's patterns of shifts, differed on average by 2.9% in the ions' part of ε33, 3.7% in e33 and 0.6% in C33.", "In 3 doped hafnias, the standard deviation between two or three quasi-random arrangements was 0 to 2% in the monoclinic phase's mean static permittivity, 1 to 5% in the polar one's, 18 to 39% in the tetragonal one's and 7 to 43% in e33.", "In 5 doped zirconias, the standard deviation between two or three quasi-random arrangements was 0 to 1% in the monoclinic phase's mean static permittivity, 1 to 10% in the polar one's, 2 to 7% in the tetragonal one's and 3 to 32% in e33."], "doubts": ["Some of these results are doubtful; see the notes after them."], "phases": {"polar orthorhombic (Pca2₁)": {"mean_static_permittivity": {"r²SCAN+rVV10": 23.3, "r²SCAN": 24.1, "PBEsol": 24.6, "LDA": 23.0}, "static_permittivity_normal_to_the_film": {"r²SCAN+rVV10": 24.4, "r²SCAN": 25.2, "PBEsol": 25.8, "LDA": 24.0}, "static_permittivity_11_22_33": {"r²SCAN+rVV10": [20.0, 24.1, 25.9], "r²SCAN": [20.5, 25.1, 26.8], "PBEsol": [21.2, 26.0, 26.6], "LDA": [19.9, 24.2, 24.9]}, "mean_optical_permittivity": {"r²SCAN+rVV10": 5.04, "r²SCAN": 5.02, "PBEsol": 5.51, "LDA": 5.49}, "e33_C_per_m2": {"r²SCAN+rVV10": -2.32, "r²SCAN": -2.12, "PBEsol": -2.19, "LDA": -2.47}, "e31_C_per_m2": {"r²SCAN+rVV10": -1.54, "r²SCAN": -1.84, "PBEsol": -1.46, "LDA": -1.16}, "e32_C_per_m2": {"r²SCAN+rVV10": -2.1, "r²SCAN": -2.11, "PBEsol": -1.98, "LDA": -1.93}, "e15_C_per_m2": {"r²SCAN+rVV10": -0.2, "r²SCAN": -0.25, "PBEsol": -0.19, "LDA": -0.13}, "e24_C_per_m2": {"r²SCAN+rVV10": 0.68, "r²SCAN": 0.69, "PBEsol": 0.73, "LDA": 0.73}, "d33f_pm_per_V": {"r²SCAN+rVV10": -3.55, "r²SCAN": -3.91, "PBEsol": -3.5, "LDA": -3.12}, "C11_C22_C33_GPa": {"r²SCAN+rVV10": [413, 395, 366], "r²SCAN": [388, 394, 376], "PBEsol": [398, 381, 356], "LDA": [434, 399, 360]}, "C23_C13_C12_GPa": {"r²SCAN+rVV10": [129, 124, 172], "r²SCAN": [129, 115, 158], "PBEsol": [129, 125, 169], "LDA": [135, 141, 190]}, "C44_C55_C66_GPa": {"r²SCAN+rVV10": [91, 97, 136], "r²SCAN": [89, 90, 130], "PBEsol": [85, 91, 128], "LDA": [90, 100, 138]}, "gap_eV": {"r²SCAN+rVV10": 4.29, "r²SCAN": 4.25, "PBEsol": 3.64, "LDA": 3.71, "HSE06": 5.39}, "lattice_constants_A": {"r²SCAN+rVV10": [5.227, 5.019, 5.047], "r²SCAN": [5.245, 5.03, 5.063], "PBEsol": [5.216, 5.011, 5.038], "LDA": [5.172, 4.976, 4.997]}, "what_explains_them_in_r²SCAN+rVV10": {"angles_deg": [88.6, 88.6, 88.7], "volume_per_cation_site_A3": 33.07, "density_g_per_cm3": 6.274, "by_element": {"Sn": {"coordination": 6.7, "bond_A": 2.111, "bader_charge_e": 2.61, "mean_born_charge_e": 4.64, "shift_against_O_pm_per_MV_per_cm": 0.75, "shift_against_O_pm_per_percent_of_strain": -1.41}, "Zr": {"coordination": 6.8, "bond_A": 2.133, "bader_charge_e": 2.69, "mean_born_charge_e": 5.36, "shift_against_O_pm_per_MV_per_cm": 0.86, "shift_against_O_pm_per_percent_of_strain": -1.51}, "O": {"coordination": 3.4, "bond_A": 2.13, "bader_charge_e": -1.34, "mean_born_charge_e": -2.66}}, "mean_stress_in_the_plane_GPa": -8.3, "anions'_mean_polar_shift_A": 0.302, "effective_polar_frequency_per_cm": 320, "ions'_part_of_the_permittivity_33": {"linear": 21.0, "between fields of ±1 MV/cm": 21.0}, "with_the_ions_clamped": {"e33_C_per_m2": 0.64, "C33_GPa": 440}, "ions'_part_of_e33_C_per_m2": {"linear": -2.96, "between strains of ±0.5%": -2.96}}}, "tetragonal (P4₂/nmc)": {"orientation": "It has its fourfold axis at about 55° to the film's normal.", "mean_static_permittivity": {"r²SCAN+rVV10": 51.2, "r²SCAN": 48.8, "PBEsol": 21.8, "LDA": 44.2}, "static_permittivity_normal_to_the_film": {"r²SCAN+rVV10": 72.1, "r²SCAN": 72.5, "PBEsol": 18.3, "LDA": 59.9}, "static_permittivity's_principal_values": {"r²SCAN+rVV10": [17.8, 39.4, 96.3], "r²SCAN": [16.4, 39.1, 91.0], "PBEsol": [15.3, 18.7, 31.4], "LDA": [21.0, 36.3, 75.3]}, "mean_optical_permittivity": {"r²SCAN+rVV10": 5.03, "r²SCAN": 4.88, "PBEsol": 5.24, "LDA": 5.55}, "gap_eV": {"r²SCAN+rVV10": 4.61, "r²SCAN": 4.58, "PBEsol": 3.78, "LDA": 3.99, "HSE06": 5.7}, "lattice_constants_A": {"r²SCAN+rVV10": [5.227, 5.071, 5.079], "r²SCAN": [5.314, 5.124, 5.131], "PBEsol": [5.248, 5.139, 5.146], "LDA": [5.119, 5.013, 5.02]}, "share_of_Hf_and_Zr_with_eight_bonds_of_those_that_vacancies_allow": {"r²SCAN+rVV10": 1.0, "r²SCAN": 0.4, "PBEsol": 0.0, "LDA": 1.0}, "what_explains_them_in_r²SCAN+rVV10": {"angles_deg": [87.6, 88.3, 88.1], "volume_per_cation_site_A3": 33.6, "density_g_per_cm3": 6.175, "by_element": {"Sn": {"coordination": 5.5, "bond_A": 2.059, "bader_charge_e": 2.59, "mean_born_charge_e": 4.43, "shift_against_O_pm_per_MV_per_cm": 2.1}, "Zr": {"coordination": 6.5, "bond_A": 2.142, "bader_charge_e": 2.69, "mean_born_charge_e": 5.4, "shift_against_O_pm_per_MV_per_cm": 2.64}, "O": {"coordination": 3.2, "bond_A": 2.137, "bader_charge_e": -1.34, "mean_born_charge_e": -2.67}}, "mean_stress_in_the_plane_GPa": -2.6, "anions'_mean_tetragonal_shift_along_a_b_c_A": [0.28, 0.0, 0.03], "effective_polar_frequency_per_cm": 200, "ions'_part_of_the_permittivity_33": {"linear": 63.3, "between fields of ±1 MV/cm": 61.7}}}, "monoclinic (P2₁/c)": {"orientation": "It has its long axis (when stress-free) at about 55° to the film's normal, its twofold axis at about 55° to the film's normal and the normal within its acute angle.", "mean_static_permittivity": {"r²SCAN+rVV10": 22.3, "r²SCAN": 22.1, "PBEsol": 22.8}, "static_permittivity_normal_to_the_film": {"r²SCAN+rVV10": 21.0, "r²SCAN": 20.9, "PBEsol": 21.7}, "static_permittivity's_principal_values": {"r²SCAN+rVV10": [16.2, 21.9, 28.9], "r²SCAN": [16.2, 21.9, 28.1], "PBEsol": [17.0, 22.4, 28.9]}, "mean_optical_permittivity": {"r²SCAN+rVV10": 4.84, "r²SCAN": 4.81, "PBEsol": 5.27}, "gap_eV": {"r²SCAN+rVV10": 4.48, "r²SCAN": 4.52, "PBEsol": 3.87, "HSE06": 5.59}, "lattice_constants_A": {"r²SCAN+rVV10": [5.061, 5.166, 5.363], "r²SCAN": [5.073, 5.183, 5.389], "PBEsol": [5.053, 5.162, 5.36]}, "no_value": {"LDA": "It distorted past our own limits for counting it as that phase. It ended 0.27 Å rms from the pure monoclinic phase, with 0 atoms over 0.7 Å from its sites, and 48% of the way to the tetragonal phase."}, "what_explains_them_in_r²SCAN+rVV10": {"angles_deg": [83.7, 87.0, 88.9], "volume_per_cation_site_A3": 34.79, "density_g_per_cm3": 5.963, "by_element": {"Sn": {"coordination": 5.8, "bond_A": 2.063, "bader_charge_e": 2.6, "mean_born_charge_e": 4.47, "shift_against_O_pm_per_MV_per_cm": 0.47}, "Zr": {"coordination": 6.3, "bond_A": 2.123, "bader_charge_e": 2.69, "mean_born_charge_e": 5.32, "shift_against_O_pm_per_MV_per_cm": 0.47}, "O": {"coordination": 3.2, "bond_A": 2.123, "bader_charge_e": -1.34, "mean_born_charge_e": -2.63}}, "mean_stress_in_the_plane_GPa": -3.1, "effective_polar_frequency_per_cm": 319, "ions'_part_of_the_permittivity_33": {"linear": 11.8, "between fields of ±1 MV/cm": 11.8}}}}, "changes": {"from": "ZrO2 with Sn on 6.25% of the cation sites, as a (111) film at 0% biaxial strain", "the polar phase's static permittivity normal to the film": {"r²SCAN+rVV10": 0.0, "r²SCAN": 0.0, "PBEsol": 0.1, "LDA": 0.0, "methods_agree_on_the_sign": "too close to tell"}, "the polar phase's e33, in C/m²": {"r²SCAN+rVV10": -0.23, "r²SCAN": -0.06, "PBEsol": -0.27, "LDA": -0.46, "methods_agree_on_the_sign": "yes"}, "the polar phase's d33 with its plane clamped, in pm/V": {"r²SCAN+rVV10": -0.72, "r²SCAN": -0.51, "PBEsol": -0.91, "LDA": -1.06, "methods_agree_on_the_sign": "yes"}, "the tetragonal phase's static permittivity normal to the film, with its fourfold axis at about 55° to the film's normal": {"r²SCAN+rVV10": 16.5, "r²SCAN": 6.0, "PBEsol": -41.6, "LDA": 3.7, "methods_agree_on_the_sign": "no"}, "the monoclinic phase's static permittivity normal to the film, with its long axis (when stress-free) at about 55° to the film's normal, its twofold axis at about 55° to the film's normal and the normal within its acute angle": {"r²SCAN+rVV10": -1.4, "r²SCAN": -1.5, "PBEsol": -1.2, "methods_agree_on_the_sign": "yes", "note": "In at least one method the other case's monoclinic cell is far from its pure phase."}}, "r²SCAN+rVV10_structure_of_the_polar_phase": {"cell_A": [[10.452, 0.124, 0.129], [0.113, 10.036, 0.129], [0.113, 0.124, 10.092]], "fractional_positions": {"Sn": "0.9831 0.9937 0.9957; 0.7668 0.4905 0.7454", "Zr": "0.9848 0.9928 0.5004; 0.0147 0.7584 0.7516; 0.0163 0.7590 0.2516; 0.9844 0.4919 0.0000; 0.9859 0.4931 0.4991; 0.0164 0.2591 0.7518; 0.0160 0.2570 0.2514; 0.7636 0.9894 0.7492; 0.7661 0.9895 0.2487; 0.7343 0.7577 0.0000; 0.7334 0.7603 0.4999; 0.7655 0.4893 0.2505; 0.7345 0.2600 0.0006; 0.7342 0.2596 0.5007; 0.4858 0.9916 0.9993; 0.4845 0.9932 0.4995; 0.5151 0.7570 0.7503; 0.5162 0.7583 0.2516; 0.4859 0.4919 0.9995; 0.4847 0.4932 0.4999; 0.5159 0.2589 0.7523; 0.5163 0.2583 0.2519; 0.2649 0.9900 0.7504; 0.2647 0.9893 0.2489; 0.2339 0.7591 0.0017; 0.2338 0.7602 0.5010; 0.2649 0.4901 0.7500; 0.2651 0.4892 0.2488; 0.2343 0.2581 0.9999; 0.2341 0.2600 0.5005", "O": "0.8684 0.8554 0.8753; 0.8815 0.8527 0.6242; 0.8686 0.8540 0.3746; 0.8848 0.8540 0.1226; 0.9331 0.5864 0.8136; 0.8135 0.5876 0.5648; 0.9348 0.5864 0.3146; 0.8146 0.5870 0.0674; 0.8674 0.3558 0.8749; 0.8805 0.3545 0.6258; 0.8695 0.3535 0.3759; 0.8826 0.3525 0.1247; 0.9347 0.0873 0.8136; 0.8139 0.0871 0.5663; 0.9348 0.0862 0.3154; 0.8167 0.0867 0.0649; 0.6175 0.8910 0.8729; 0.6315 0.8961 0.6240; 0.6177 0.8954 0.3732; 0.6337 0.8940 0.1239; 0.6852 0.6585 0.8150; 0.5624 0.6634 0.5639; 0.6861 0.6618 0.3164; 0.5638 0.6610 0.0660; 0.6179 0.3940 0.8740; 0.6334 0.3977 0.6270; 0.6180 0.3945 0.3750; 0.6329 0.3950 0.1253; 0.6851 0.1603 0.8175; 0.5634 0.1639 0.5652; 0.6870 0.1619 0.3161; 0.5654 0.1603 0.0664; 0.3677 0.8538 0.8753; 0.3816 0.8535 0.6245; 0.3686 0.8545 0.3755; 0.3832 0.8526 0.1244; 0.4335 0.5862 0.8139; 0.3138 0.5876 0.5662; 0.4346 0.5862 0.3140; 0.3143 0.5861 0.0655; 0.3688 0.3540 0.8755; 0.3824 0.3537 0.6248; 0.3687 0.3545 0.3756; 0.3831 0.3523 0.1244; 0.4351 0.0857 0.8142; 0.3139 0.0874 0.5663; 0.4347 0.0867 0.3144; 0.3159 0.0866 0.0655; 0.1153 0.8968 0.8774; 0.1318 0.8957 0.6263; 0.1176 0.8946 0.3750; 0.1335 0.8943 0.1257; 0.1849 0.6637 0.8163; 0.0632 0.6625 0.5653; 0.1862 0.6616 0.3167; 0.0642 0.6601 0.0662; 0.1179 0.3952 0.8738; 0.1321 0.3961 0.6243; 0.1179 0.3944 0.3734; 0.1324 0.3925 0.1243; 0.1869 0.1631 0.8153; 0.0625 0.1633 0.5655; 0.1862 0.1613 0.3173; 0.0648 0.1590 0.0644"}}, "notes_on_the_results": {"doubts": ["In r²SCAN and PBEsol the tetragonal cell has distorted with the cell's own period, and only 0 to 40% of the Hf and Zr that could have eight bonds keep them. That can halve its permittivity. The other methods are in a less distorted form.", "The methods disagree widely on the tetragonal phase's mean static permittivity: from 21.8 to 51.2.", "In every method the monoclinic cell lies 38 to 44% of the way from the pure phase to the tetragonal phase, so its permittivity can be far from an undistorted one's."]}, "run_times": ["one phase's search with PET-MAD, and its r²SCAN+rVV10 relaxations in our DFT code, 6 runs (96 atoms): 146 to 471 s each on 8 vCPUs (AMD EPYC).", "one phase's r²SCAN+rVV10 relaxations in our DFT code as a clamped film, with starts and steps from PET-MAD, 3 runs (96 atoms): 180 to 549 s each on 8 vCPUs (AMD EPYC, Intel Xeon).", "r²SCAN+rVV10 relaxations and responses to fields and strains, for 3 phases, in our DFT code (96 atoms): 3,400 s on 16 vCPUs (Intel Xeon 6975P-C).", "the phases relaxed again in r²SCAN, in our DFT code, with steps from PET-MAD (96 atoms): 414 s on 8 vCPUs (Intel Xeon).", "r²SCAN relaxations and responses to fields and strains, for 3 phases, in our DFT code (96 atoms): 1,227 s on 16 vCPUs (AMD EPYC).", "the phases relaxed again in PBEsol, in our DFT code, with steps from PET-MAD (96 atoms): 364 s on 8 vCPUs (Intel Xeon).", "PBEsol relaxations and responses to fields and strains, for 3 phases, in our DFT code (96 atoms): 1,149 s on 16 vCPUs (Intel Xeon).", "the phases relaxed again in LDA, in our DFT code, with steps from PET-MAD (96 atoms): 217 s on 8 vCPUs (Intel Xeon).", "LDA relaxations and responses to fields and strains, for 2 phases, in our DFT code (96 atoms): 1,431 s on 16 vCPUs (Intel Xeon).", "HSE06 single points in our DFT code, with a search for lower electronic states (96 atoms): 23 s on one H100."]}